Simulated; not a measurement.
{"formula": "C6H8N2S4", "space_group": "P2_1/c", "property": "spin–orbit splittings at the band edges", "method": {"name": "r²SCAN with spin–orbit coupling", "program": "dft", "known_error": "In our tests on 11 semiconductors with no atom heavier than tellurium, r²SCAN's split-off energies were typically 5% under the measured ones (in Carrier and Wei, arXiv:cond-mat/0403409), while its gaps are usually too narrow, and its spin splittings have had only one test against measurement (Sakano et al., arXiv:1205.3005)."}, "notes": ["The bands, and so the gap, were made self-consistent with spin–orbit coupling, with no atom moved.", "The crystal has an inversion, which with time reversal keeps every level twofold, so no band's spins are split.", "Coordinates of k are in the reciprocal axes of the conventional cell.", "The remaining notes are on the crystal's structure and ground state.", "In a crystal of molecules, the gap in r²SCAN+rVV10 was typically 35 to 45% narrower than by G₀W₀ in our tests."], "values": {"r²SCAN_gap_without_the_coupling_eV": 2.77, "r²SCAN_gap_with_the_coupling_eV": 2.77, "valence_top_at": "zone-boundary point k = (0, 0.5, 0.5)", "conduction_bottom_at": "zone-boundary point k = (0.5, 0, 0)", "valence_spin_splitting_meV": 0, "valence_spin_splitting_coefficient_α_eV_Å": 0, "conduction_spin_splitting_meV": 0, "conduction_spin_splitting_coefficient_α_eV_Å": 0}, "structure": {"cell": {"a": 6.224, "b": 7.547, "c": 10.236, "beta": 107.78}, "sites": [["C", "4e", 0.0186, 0.1011, 0.3085], ["C", "4e", 0.2452, 0.0303, 0.3066], ["C", "4e", 0.3196, 0.1693, 0.9447], ["H", "4e", 0.0636, 0.6779, 0.2837], ["H", "4e", 0.0945, 0.4954, 0.1808], ["H", "4e", 0.2366, 0.5245, 0.7065], ["H", "4e", 0.31, 0.5694, 0.8864], ["N", "4e", 0.3989, 0.0254, 0.009], ["S", "4e", 0.0682, 0.2423, 0.4585], ["S", "4e", 0.4437, 0.2137, 0.3372]], "relaxed_in": "r²SCAN+rVV10", "starting_structure": "a measured one from the Crystallography Open Database"}, "ground_state": {"method": "r²SCAN+rVV10", "program": "dft", "energy_above_hull_meV_per_atom": 248, "magnetic_order": "none"}, "notes_on_the_results": {"notes": ["Without the coupling, neither edge is a threefold level that lies clear of the other bands, so no split-off energy is given.", "The remaining notes are on the crystal's structure and ground state.", "Its volume ends 6% smaller than in the measured structure from which it began. The calculation leaves out thermal and zero-point expansion."]}, "run_times": {"this_property": ["r²SCAN single point (40 atoms, 24 k-points): 12 s on 4 vCPUs (AMD EPYC).", "r²SCAN single point (40 atoms, 90 k-points): 8 s on 16 vCPUs (AMD EPYC).", "r²SCAN single point with band energies, 2 runs (40 atoms, 24 k-points): 10 s (bands at 31 k-points) and 14 s (bands at 77 k-points) on 16 vCPUs (AMD EPYC).", "r²SCAN+SOC single point with band energies (40 atoms, 24 k-points, with a search for the band edges over many further k-points): 14 s on 16 vCPUs (AMD EPYC).", "Together these used 13 vCPU-minutes."]}}